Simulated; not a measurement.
{"formula": "Cs4US5", "space_group": "I4", "property": "refractive index and optical absorption", "method": {"name": "r²SCAN with spin–orbit coupling, by independent particles, with the shift that would give HSE06's gap without the coupling, and without excitons, local fields or phonons", "program": "dft", "known_error": "In our tests it missed 15 measured gaps of compounds of Tl, Pb or Bi by 0.4 eV on average, mostly too low, and eight refractive indices were 4% too high."}, "notes": ["Each transition is smeared by 0.1 eV, which limits how well an onset is placed.", "The remaining notes are on the crystal's structure and ground state.", "The gap in r²SCAN+rVV10 is typically 20 to 30% too narrow, by our tests.", "With spin–orbit coupling a gap in r²SCAN+rVV10 is usually too narrow, so it needn't be nearer the real one than the gap without."], "caution": "Some of these results are doubtful; see the notes after them.", "structure": {"cell": {"a": 10.316, "c": 6.714}, "sites": [["Cs", "8c", 0.0794, 0.3113, 0], ["U", "2a", 0, 0, 0.4692], ["S", "2a", 0, 0, 0.0973], ["S", "8c", 0.087, 0.2263, 0.5024]], "relaxed_in": "r²SCAN+rVV10", "starting_structure": "a calculated one from the Open Quantum Materials Database"}, "values": {"refractive_index_at_long_wavelengths": 2.05, "electronic_permittivity": 4.2, "refractive_index_at_589_nm": 2.33, "refractive_index_at_589_nm_by_polarisation": {"across c": 2.41, "along c": 2.15}, "birefringence_at_long_wavelengths": 0.128, "birefringence_at_589_nm": 0.259, "abbe_number": null, "onset_of_direct_absorption_at_1_per_μm_eV": 2.13, "onset_above_band_gap_eV": 0.13, "onset_of_direct_absorption_at_10_per_μm_eV": 2.82, "direct_absorption_at_589_nm_per_μm": 0, "efficiency_of_an_ideal_solar_cell_0.5_μm_thick_by_direct_absorption_percent": 16.8}, "ground_state": {"method": "r²SCAN+rVV10", "program": "dft", "energy_above_hull_meV_per_atom": 53, "magnetic_order": "none"}, "notes_on_the_results": {"notes": ["Every transition is moved up by 1.12 eV, which without the coupling would make the least direct gap 2.31 eV, as in HSE06. The coupling narrows r²SCAN's least direct gap by 0.17 eV, to 1.01 eV, which the shift makes 2.13 eV. It narrows r²SCAN's band gap by 0.22 eV, and the same change turns the 2.23 eV in HSE06 into 2.01 eV.", "The polarisations' onsets lie close together: their spread, from where one reaches 1 per μm to where all do, is 0.05 eV.", "Up to 9 eV, the mean ε₂, smoothed by 0.1 eV, has 6 peaks, of which the lowest in energy and the most prominent are 0.60 at 2.2 eV, 3.6 at 3.6 eV, 4.7 at 5.8 eV and 4.2 at 8.0 eV.", "The mean index rises by 0.1641 from 656 to 486 nm, for an Abbe number of 8.1, which doesn't count, since the crystal absorbs at or near those wavelengths.", "Sunlight (AM1.5G) offers 14.5 mA/cm² above the band gap of 2.01 eV, of which a film 500 nm thick on a mirror, with no reflection at its front, absorbs 10.7 by direct transitions. With only the radiative loss of a perfect absorber with that gap, a film's efficiency would be 16.8%. That is as uncertain as the absorption near the edge.", "Without the coupling, by the same functional and shift, absorption would reach 1 per μm at 2.42 eV, which is 0.19 eV above its band gap of 2.23 eV; the spread between polarisations would be 0.09 eV; the index at 589 nm would be 2.25; a film's efficiency would be 12.4%.", "With an empty 5f shell, the real absorption can begin far under HSE06's gap. UO₃'s begins about 1 eV under it (Wei et al., Chem. Sci. 16, 6744, 2025), and uranyl salts absorb from 2.5 eV (Skrodzki et al., Sci. Rep. 8, 11629, 2018), though our HSE06 gives UO₂F₂ a gap of 5.0 eV. The shift exceeds the unshifted direct gap with the coupling, so the strength of the absorption near the edge is uncertain. r²SCAN misplaces the f levels of uranium, so the transitions from or to them are unreliable.", "HSE06's own gap with the coupling is 1.83 eV, where this spectrum takes 2.01.", "The remaining notes are on the crystal's structure and ground state.", "Another structure of this formula, one built by analogy with a form of K₄UO₅, in space group P-1, lies 53 meV per atom below the crystal."]}, "run_times": {"this_property": ["r²SCAN single point, 2 runs (10 atoms): 8 s (32 k-points) and 13 s (108 k-points) on 4 vCPUs (AMD EPYC).", "r²SCAN single point with band energies, 2 runs (10 atoms, 32 k-points): 17 s (bands at 37 k-points) and 17 s (bands at 3 k-points) on 4 vCPUs.", "HSE06 single point with band energies, 2 runs (10 atoms, 45 k-points): 98 s (bands at 1 k-point) and 2.5 min (bands at 4 k-points) on 16 vCPUs.", "r²SCAN+SOC single point with band energies (10 atoms, 32 k-points, with a search for the band edges over many further k-points): 17 s on 16 vCPUs (Intel Xeon).", "r²SCAN+SOC single point with independent-particle optics (10 atoms, 81 k-points, 2,187-point k-mesh for the optics, 146 empty bands): 39 min on 16 vCPUs (Intel Xeon).", "r²SCAN single point with independent-particle optics (10 atoms, 81 k-points, 2,187-point k-mesh for the optics, 113 bands): 1.9 min on 16 vCPUs (Intel Xeon).", "r²SCAN single point with independent-particle optics (10 atoms, 45 k-points, 113 bands, k·p interpolation between the k-points): 45 s on 4 vCPUs (Intel Xeon).", "Together these used 12 vCPU-hours."]}}